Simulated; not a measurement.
{"formula": "Ba5YSe6", "space_group": "C2/m", "property": "Bader charges", "method": {"name": "r²SCAN+rVV10, with Bader's analysis of the density", "program": "our DFT code", "known_error": "In our tests on over 100 crystals, our DFT code's and VASP's mean charges of an element differed by 0.01 e in the median, and by about 0.3 e at most, in perchlorates, where our DFT code's match a calculation with all the electrons."}, "notes": ["A Bader charge is not an oxidation state: in a salt it's usually smaller, and in an alloy it also counts how the atoms share the space.", "Our own script averages the atoms' charges, and gives any maximum of the density on a bond between two like atoms of a non-metal or metalloid to those atoms.", "Electrons between the atoms, as in an electride, count as an atom's unless the density has a maximum there."], "structure": {"cell": {"a": 7.898, "b": 13.648, "c": 7.869, "beta": 109.58}, "sites": [["Ba", "2a", 0, 0, 0], ["Ba", "4g", 0, 0.3284, 0], ["Ba", "4h", 0, 0.1655, 0.5], ["Y", "2d", 0, 0.5, 0.5], ["Se", "4i", 0.2735, 0, 0.7361], ["Se", "8j", 0.2307, 0.3466, 0.7322]], "relaxed_in": "r²SCAN+rVV10", "starting_structure": "a calculated one from the Alexandria database"}, "values": {"mean_charges_e": {"Ba": 1.37, "Y": 1.94, "Se": -1.46}, "mean_basin_volumes_Å3": {"Ba": 28.4, "Y": 16.8, "Se": 40.2}}, "ground_state": {"method": "r²SCAN+rVV10", "program": "our DFT code", "energy_above_hull_meV_per_atom": 26, "magnetic_order": "none"}, "notes_on_the_results": {"notes": ["The remaining notes are on the crystal's structure and ground state.", "The ground state's Fermi level lies about 0.6 eV above a gap of about 2.1 eV, with 1 electron between them for every 12 atoms."]}, "run_times": {"this_property": ["Our DFT code, r²SCAN+rVV10 single point with Bader charges (12 atoms, 294 k-points): 29 s on 16 vCPUs (AMD EPYC)."]}}